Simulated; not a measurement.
{"formula": "NaSr4B3N6", "space_group": "Im-3m", "property": "refractive index and optical absorption", "method": {"name": "r²SCAN by independent particles, moved to HSE06's gap, without excitons, local fields, phonons or spin–orbit coupling", "program": "dft", "known_error": "In our tests on 54 crystals with direct gaps over 1.2 eV, it missed the refractive index measured below the gap by 3% on average, while Abbe numbers were about a quarter too high, and absorption near the edge was often only half the measured."}, "notes": ["The onsets share the error of HSE06's gap. In our tests on 150 semiconductors to which it gave 1 to 4 eV, HSE06 missed the measured gap by 0.3 eV on average, and was up to about 1 eV too narrow in ionic ones.", "The remaining notes are on the crystal's structure and ground state.", "The gap in r²SCAN is typically 20 to 30% too narrow, by our tests."], "structure": {"cell": {"a": 7.536}, "sites": [["Na", "2a", 0, 0, 0], ["Sr", "8c", 0.25, 0.25, 0.25], ["B", "6b", 0, 0.5, 0.5], ["N", "12e", 0.3222, 0, 0]], "relaxed_in": "r²SCAN", "starting_structure": "a measured one from the Crystallography Open Database"}, "values": {"refractive_index_at_long_wavelengths": 1.96, "electronic_permittivity": 3.84, "refractive_index_at_589_nm": 2.01, "abbe_number": 25, "onset_of_direct_absorption_at_1_per_μm_eV": 4.49, "onset_above_band_gap_eV": 1.38, "onset_of_direct_absorption_at_10_per_μm_eV": 4.71, "direct_absorption_at_589_nm_per_μm": 0, "efficiency_of_an_ideal_solar_cell_0.5_μm_thick_by_direct_absorption_percent": 0.0}, "ground_state": {"method": "r²SCAN", "program": "dft", "energy_above_hull_meV_per_atom": 0, "magnetic_order": "none"}, "notes_on_the_results": {"notes": ["Every transition is moved up by 0.67 eV, which makes the least direct gap 3.99 eV, as in HSE06. The band gap in HSE06 is 3.11 eV, and without phonons nothing is absorbed between the two.", "The transition across r²SCAN's least direct gap, at Γ, is forbidden or nearly so: its Kane energy 2|p|²/m is under 0.01 eV. The first transition at that point whose mean Kane energy is 1 eV or more lies 1.36 eV higher.", "Direct absorption that is under 1 per μm, but can still matter in a thick piece, begins at the least direct gap of 3.99 eV.", "Up to 11 eV, the mean ε₂, smoothed, has peaks of 3.5 at 5.8 eV, 4.8 at 8.2 eV and 6.3 at 9.7 eV.", "Sunlight (AM1.5G) offers 1.3 mA/cm² above the band gap of 3.11 eV, of which a film 500 nm thick on a mirror, with no reflection at its front, absorbs 0.0 by direct transitions. With only the radiative loss of a perfect absorber with that gap, a film's efficiency would be 0.0%. With so indirect a gap a real film also absorbs with a phonon's help, as silicon does, and could be far more efficient."]}, "run_times": {"this_property": ["HSE06 single point (14 atoms, 4×4×4 k-mesh): 15 s on 16 vCPUs (AMD EPYC).", "r²SCAN single point with independent-particle optics, 2 runs (14 atoms, 5×5×5 k-mesh): 5 s (1 k-point for the optics, 44 empty bands) and 27 s (65 empty bands) on 4 vCPUs (AMD EPYC).", "Together these used 6.1 vCPU-minutes."]}}